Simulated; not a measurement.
{"formula": "Y2NiPdO6", "space_group": "C2/m", "property": "magnetic ordering temperature, exchange couplings and magnons", "method": {"name": "r²SCAN+U (U = 2.4 eV on Ni) fit to collinear orders' energies, with a classical Monte Carlo", "program": "The DFT code and UppASD 6.0.2", "known_error": "On oxides and fluorides with a U it was mostly too low, and came within a quarter of the measured ordering temperature for 7 of 9 in our first test but only 1 of 11 in a second, where it gave 0.1 to 2 times the measured one, and it was far too high for a ferromagnetic iodide."}, "notes": ["The couplings are from the energies of collinear orders, with the relaxed crystal held. 20 runs were made, in cells of up to 40 atoms. The k-meshes have 18 to 60 points.", "The magnons are from linear spin-wave theory without anisotropy.", "The Curie–Weiss temperature is much rougher than an ordering temperature, and can have the wrong sign where couplings compete.", "A coupling's neighbours are the number of such pairs that an atom of its first site has, on average.", "With the same couplings, quantum spins S would have mean-field and Curie–Weiss temperatures (S + 1)/S times as large as these classical ones.", "With a U the couplings and magnons may still be too strong. Classical spins order too low, which can hide that in the temperature.", "The remaining notes are on the crystal's structure and ground state.", "In our tests on oxides of divalent Mn or Ni, the gap in r²SCAN with a U was mostly too narrow, by up to 1.8 eV.", "r²SCAN+U can choose the wrong magnetic order, or give one to a crystal that really has none."], "structure": {"cell": {"a": 9.554, "b": 5.359, "c": 5.436, "beta": 124.51}, "sites": [["Y", "4i", 0.2508, 0, 0.7756], ["Ni", "2a", 0, 0, 0], ["Pd", "2d", 0, 0.5, 0.5], ["O", "4i", 0.255, 0, 0.3714], ["O", "8j", 0.0709, 0.2503, 0.8202]], "relaxed_in": "r²SCAN+U (U = 2.4 eV on Ni)", "starting_structure": "a calculated one from the Alexandria database"}, "values": {"neel_temperature_K": 51, "mean_field_temperature_K": 61, "curie_weiss_temperature_K": -56, "model_keeps_the_order": true, "magnon_bandwidth_meV": 17, "fastest_magnon_speed_km_per_s": 10, "slowest_magnon_speed_km_per_s": 8.2, "mean_spins_with_what_they_induce_μB": {"Ni": 2.0}, "chief_couplings": [{"pair": "Ni–Ni", "distance_Å": 5.36, "neighbours": 2, "spins": "parallel", "J_meV": 0.72}, {"pair": "Ni–Ni", "distance_Å": 5.44, "neighbours": 2, "spins": "opposed", "J_meV": -1.69}, {"pair": "Ni–Ni", "distance_Å": 5.48, "neighbours": 4, "spins": "opposed", "J_meV": -0.83}, {"pair": "Ni–Ni", "distance_Å": 5.48, "neighbours": 4, "spins": "parallel", "J_meV": -0.21}, {"pair": "Ni–Ni", "distance_Å": 7.63, "neighbours": 4, "spins": "opposed", "J_meV": -1.41}, {"pair": "Ni–Ni", "distance_Å": 7.87, "neighbours": 2, "spins": "opposed", "J_meV": -1.4}]}, "ground_state": {"method": "r²SCAN+U", "program": "dft", "energy_above_hull_meV_per_atom": 74, "magnetic_order": "antiferromagnetic"}, "notes_on_the_results": {"notes": ["They are fitted to E = −Σ J e·e over pairs of unit vectors, so a positive J favours parallel spins. There are 7 couplings, out to 9.4 Å, which take in those of longer bonds. Of the couplings, 1 is too small to tell from none, and taken as none. The fit has no separate term for one bond within that reach, at 9.36 Å, so its coupling is either missing or taken in by others. The fit misses the energies by 0.05 meV per spin, where those energies span 15 meV per spin.", "All of one atom's couplings add up to: Ni +15.7 meV. In such a sum each counts as positive where it favours this order. In the model, parallel spins lie 15 meV per spin above this order, with the structure held.", "In the model this order is stable against every small turn, so no spiral, canting or other order lies lower.", "The remaining notes are on the crystal's structure and ground state.", "Another structure of this formula, one from Alexandria in space group P2_1/c, lies 70 meV per atom below the crystal."]}, "run_times": {"this_property": ["r²SCAN+U single point, 6 runs (20 atoms, spin-polarised): from 41 s (36 k-points) to 49 s (50 k-points) on 4 vCPUs (Intel Xeon), summing to 4.6 min.", "r²SCAN+U single point, 14 runs (spin-polarised): from 10 s (20 atoms, 36 k-points) to 57 s (40 atoms, 3×3×3 k-mesh) on 16 vCPUs (Intel Xeon), summing to 5.8 min.", "UppASD, classical Heisenberg Monte Carlo temperature scan with the model's ground state and spin waves (2 spins and 18 couplings per cell, supercells of some thousands of spins): 24 s on 16 vCPUs (AMD EPYC).", "Together these used 2.0 vCPU-hours."]}}